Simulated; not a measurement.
{"formula": "NiSi3P3", "space_group": "P2_1", "property": "surface energy and work function", "of": {"face": "(1 0 0)", "terminations": ["half a plane of Si, with 2 P at 0.26 Å beneath it as cut", "half a plane of Si, with SiP at 1.12 Å beneath it as cut"]}, "method": {"name": "r²SCAN on a slab", "program": "dft", "known_error": "In our r²SCAN tests, work functions were 0.2 eV too low on average and up to 0.7 (37 faces of 16 crystals), and five elements' mean surface energies within 21% of measurement; compounds' are untested."}, "notes": ["The slab has no spin, so any moment that Ni would take up at the face is left out.", "The surface stress is rough: in our test on one face of a metal, it went from 0.8 to 1.9 N/m with the mesh and the thickness.", "The cut leaves half of one plane on each side, and a face that ends in a whole plane can have very different values.", "The slab's two sides differ, so its energy and stress are their means, and any pair of numbers is in the order of the terminations.", "The slab is bare and stoichiometric. A learned potential (PET-OMat) chose its cut and starting positions, from which r²SCAN relaxed it, with its middle held. A reconstruction may have been missed, and no other thickness was tried."], "caution": "Some of these results are doubtful; see the notes after them.", "values": {"mean_surface_energy_J_per_m2": 0.88, "work_function_eV": [5.06, 5.28], "mean_tensile_surface_stress_averaged_over_directions_N_per_m": 3.2, "outer_atoms_move_out_from_slab_middle_A": [{"Si": -0.04}, {"Si": 0.01}]}, "structure": {"cell": {"a": 5.89, "b": 5.874, "c": 12.852, "beta": 90.16}, "sites": [["Ni", "2a", 0.0014, 0, 0.3776], ["Ni", "2a", 0.4828, 0.0605, 0.8836], ["Si", "2a", 0.0628, 0.5094, 0.9298], ["Si", "2a", 0.0915, 0.3738, 0.4533], ["Si", "2a", 0.1679, 0.4855, 0.1818], ["Si", "2a", 0.3582, 0.9632, 0.4302], ["Si", "2a", 0.3743, 0.9665, 0.7196], ["Si", "2a", 0.4711, 0.9319, 0.1737], ["P", "2a", 0.027, 0.1157, 0.6763], ["P", "2a", 0.1183, 0.1229, 0.9257], ["P", "2a", 0.1298, 0.0991, 0.2149], ["P", "2a", 0.3565, 0.5814, 0.6795], ["P", "2a", 0.4052, 0.6737, 0.9503], ["P", "2a", 0.4396, 0.5706, 0.4279]], "relaxed_in": "r²SCAN", "starting_structure": "a guess, made by putting other elements into another crystal's structure, and relaxing or resizing it with learned potentials", "slab": {"atoms": 112, "thickness_A": 11.8, "surface_cell": {"a": 5.87, "b": 25.7, "gamma": 90.0}}}, "ground_state": {"method": "r²SCAN", "program": "dft", "energy_above_hull_meV_per_atom": 76, "magnetic_order": "none"}, "notes_on_the_results": {"notes": ["Relaxing forms new P–P bonds of 2.32 Å.", "It moves Si atoms by up to 1.5 Å, so the values are of a face that has rearranged, and may no longer end as it was cut.", "The cut breaks 7.3 Si–P (2.25 to 2.38 Å), 2.6 Ni–P (2.25 to 2.28 Å) and 2.0 Ni–Si (2.22 to 2.27 Å) bonds per nm², for the two new faces together.", "Another cut of this face gives 0.82 J/m², as the mean of its two sides.", "The remaining notes are on the crystal's structure and ground state.", "The ground state's Fermi level lies about 0.5 eV above a gap of about 1.0 eV, with 4 electrons between them for every 28 atoms."]}, "run_times": {"this_property": ["The learned potential PET-OMat, first guess at the structure, which DFT may not use (28 atoms): 6 s on 4 vCPUs (AMD EPYC).", "The learned potential PET-OMat, screening and relaxations of candidate slabs, 3 runs (at most 112 atoms): from 92 s (1 face) to 9.3 min (13 faces) on 16 vCPUs, summing to 14 min.", "r²SCAN relaxation in a fixed cell, 6 runs (cell with vacuum): from 34 s (28 atoms, 49 k-points, 7 steps) to 8.3 min (112 atoms, 14 k-points, 13 steps) on 16 vCPUs (AMD EPYC), summing to 15 min.", "r²SCAN single point, 11 runs: from 33 s (28 atoms, 100 k-points, cell with vacuum) to 4.8 min (112 atoms, 30 k-points, cell with vacuum) on 16 vCPUs (AMD EPYC), summing to 20 min.", "r²SCAN single point with band energies (56 atoms, 50 k-points, bands at 22 k-points, cell with vacuum): 1.7 min on 16 vCPUs (AMD EPYC).", "Together these used 14 vCPU-hours.", "These runs were for 6 cuts of its faces together."]}}